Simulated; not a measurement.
{"formula": "Au3In4", "space_group": "C2/m", "property": "Mössbauer parameters", "of": {"nucleus": "197Au"}, "method": {"name": "r²SCAN", "program": "dft", "known_error": "Those of linear gold(I) were 11 to 38% too small, and those of square-planar gold(III) up to 1.9 mm/s off, most of all where the measured one is near zero."}, "notes": ["Spin–orbit coupling is left out, which can move the gradients at and beside Au and In. In our tests it moved some heavy elements' by next to nothing, and Bi's in Bi₂Se₃ by over half.", "The line was fitted to shifts from −1.47 to +2.45 mm/s, so one outside that range may be further off."], "structure": {"cell": {"a": 7.676, "b": 4.42, "c": 9.79, "beta": 104.9}, "sites": [["Au", "2a", 0, 0, 0], ["Au", "4i", 0.0974, 0, 0.2925], ["In", "4i", 0.1986, 0, 0.5962], ["In", "4i", 0.3804, 0, 0.1429]], "relaxed_in": "r²SCAN", "starting_structure": "a calculated one from the Alexandria database"}, "values": {"sites": {"Au1": {"isomer_shift_mm_per_s": null, "quadrupole_splitting_mm_per_s": -2.52, "Vzz_1e21_V_per_m2": -23.8, "asymmetry": 0.0, "Vzz_axis": "towards a neighbouring Au"}, "Au2": {"isomer_shift_mm_per_s": null, "quadrupole_splitting_mm_per_s": -1.48, "Vzz_1e21_V_per_m2": -14.0, "asymmetry": 0.05, "Vzz_axis": "along its bonds to Au and In"}}}, "ground_state": {"method": "r²SCAN", "program": "dft", "energy_above_hull_meV_per_atom": 1, "magnetic_order": "none"}, "notes_on_the_results": {"notes": ["The parameters are for atoms at rest. Velocities are for the γ ray of 77.3 keV. The splitting has the sign of eQVzz, for the ground level's tabulated quadrupole moment Q of +547 mb (Stone, IAEA, INDC(NDS)-0833, 2021). A site's number counts its element's sites in the structure's order.", "At Au1 the isomer shift comes out as +2.73 mm/s.", "At Au2 the isomer shift comes out as +3.47 mm/s.", "By Löwdin's projections in the DFT code, Au1's d orbitals hold 9.64 electrons, and dxy + dx²−y² − (dxz + dyz)/2 − dz² is +0.01, with z along the axis of Vzz; Au2's d orbitals hold 9.61 electrons, and dxy + dx²−y² − (dxz + dyz)/2 − dz² is +0.02, with z along the axis of Vzz. These counts move charge from anions to cations, so they compare only between sites with like neighbours, and to about 0.03 electron. A positive imbalance makes Vzz more positive, but uneven p orbitals, which aren't counted, often outweigh it.", "The isomer shift is against a source in Pt, from the density at the nucleus by a straight line that is fitted to the measured shifts of 12 sites. It misses those by nearly a fifth of their range, so the shift isn't given as a value.", "The remaining notes are on the crystal's structure and ground state.", "The crystal's structure is within 0.1 Å of space group R-3m."]}, "run_times": {"this_property": ["r²SCAN single point with electric field gradients (7 atoms, 2,888 k-points): 59 s on 16 vCPUs (Intel Xeon).", "r²SCAN single point with electric field gradients on a coarser k-mesh as a check (7 atoms, 1,200 k-points): 82 s on 4 vCPUs (Intel Xeon).", "r²SCAN single point (7 atoms, 605 k-points): 15 s on 16 vCPUs (AMD EPYC).", "Together these used 25 vCPU-minutes."]}}